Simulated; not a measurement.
{"material": "amorphous SiO₂/largely crystalline HfO₂ with an oxide layer of 50% Be and 50% C, at 3.6×10¹⁴ cations/cm²", "family": "thinner and thicker dipole layers between amorphous silica and largely crystalline hafnia", "design": {"dopant": "Be", "codopant": "C", "share": 50, "cations": 4}, "added_cations_1e14_per_cm2": {"Be": 1.81, "C": 1.81}, "method": "Learned potentials made this structure. NEP89 quenched the two films, and PET-MAD relaxed them, and then, with every mass set to 25 u, melted the middle of the stack at 5000 K, held it at 3200 K for 4.5 ps, cooled it to 1400 K in 9 ps and then to 100 K, and relaxed it. r²SCAN at 500 eV (PAW, Γ point, dipole correction) then relaxed it for up to 12 steps, towards 0.12 eV/Å. Atoms tagged 0 stayed where the potentials put them, and those tagged 2 moved as one body. The undoped stacks' and crystalline oxides' values were calculated beforehand in the DFT code, with the same PAW files. A threshold shift is the vacuum step of a blank, which is the same stack with a layer of HfO₂, less this stack's. In trials with C alone, at eight cations a cell, no chain of bonds joined the silica to the hafnia in 12 of 16 cells. The shift of such a cell is that of two separate faces with the oxide between them, and not of a bonded gate stack. About half of the carbon was free CO₂. The blank's layer has as many cations as this one. What HSE06 adds to the blank is taken from a blank with eight. No cell was tested for whether bonds still join the silica to the hafnia.", "check_against_measurements": "At this dose the method failed its check. With La, Al and Y, mean shifts from the blank were 0.165 V off, where predicting no shift gives 0.166, though the three came out in the measured order. From the stack with no layer, which wasn't the check's zero, they were 0.05 V off. The measured values were interpolated or scaled from other doses, and the other elements and quantities are unchecked at this one. No measured shift was compared for Be. No measured shift was compared for C.", "limits": "There is no silicon channel, gate metal or fixed charge, and the layer was put at the interface by hand. The potentials have no explicit long-range electrostatics. PET-MAD's energies favour large dipoles more than r²SCAN's do, so it probably exaggerates differences between layers. The slab's free faces can set its gap. The melt's height is fixed by an assumed volume for each oxide, which the added thickness mostly repeats.", "note": "This is one small glass. Its step scatters from glass to glass by 0.6 to 1.2 V, depending on the layer, so only the mean of many is a prediction. A state's shares are as the DFT code divides it among the atoms, and another division would give other shares.", "zero_of_the_shifts": "The blank only adds HfO₂ to HfO₂, which should shift nothing, yet its vacuum step lies 0.21 ± 0.05 V from that of the stack with no layer, for an unknown cause. So the zero of these shifts is unsure by about that much, and those from the blank were mostly more negative than the measured ones. This layer's mean shift is negative from the blank and positive from the stack with no layer, so the calculation doesn't show which way it moves a threshold.", "threshold_shift_of_all_cells_V": {"mean": -0.078, "standard_error": 0.097, "cells": 120, "mean_from_the_stack_with_no_layer": 0.145}, "r2SCAN": {"vacuum_step_hafnia_less_silica_eV": -2.355, "slab_gap_eV": 3.967, "highest_filled_state_shares": {"O": 0.96, "Si": 0.02, "Hf": 0.02, "C": 0.0, "Be": 0.0}, "lowest_empty_state_shares": {"O": 0.41, "Si": 0.0, "Hf": 0.59, "C": 0.0, "Be": 0.0}, "threshold_shift_V": 0.823, "largest_force_left_eV_per_angstrom": 0.079, "dopants": {"Be": {"effective_coordination_number": 2.81, "oxygen_bond_angstrom": 1.56, "share_of_its_oxygens_on_Si": 0.33, "share_of_its_oxygens_on_Hf": 0.83}, "C": {"effective_coordination_number": 2.48, "oxygen_bond_angstrom": 1.222, "share_of_its_oxygens_on_Si": 0.0, "share_of_its_oxygens_on_Hf": 0.6}}, "Si_O_Si_bridges": 43, "oxygens_on_one_Si": 10, "O_O_bonds": 0}, "structure_from_the_learned_potentials": {"cell_angstrom": [10.5, 10.5, 28.0], "elements": "O O O O O O Si O Si Si Si O O O O O Si Si Si O O O O O O Si Si Si O O O Si O O O O Si O O O O Si O O O O Si Si O O Si Si O O Si O O O O O Si Si Si Si O O O Si O O O Si O O Hf O O Hf Hf Hf O O O Hf O O O O Hf O O O Hf O O Hf O O O O Hf O Hf O O Hf O O O O O O Hf Hf Hf O Hf Hf O O O Hf Hf O Hf O O O Hf O Hf O O O O O O O O Hf Hf O O Hf C O O O O O Be O C Be", "tags": "0100011001001011101011011001110111101000011011110111000011000001101010102222111211211221221221212221112212222111221111111222111212112121212222111111111111", "positions_angstrom": [[2.609, 7.785, 8.37], [7.196, 4.954, 11.158], [5.663, 5.964, 8.587], [4.306, 8.141, 6.422], [8.296, 1.01, 6.259], [0.328, 8.743, 13.097], [8.104, 0.836, 11.21], [8.242, 5.737, 7.582], [5.286, 4.387, 8.521], [9.977, 4.243, 11.949], [10.488, 8.053, 6.536], [6.395, 3.799, 7.512], [3.588, 4.792, 12.198], [2.153, 3.563, 5.802], [5.371, 3.647, 9.969], [1.353, 10.011, 9.291], [2.128, 5.225, 11.74], [8.825, 5.439, 6.096], [1.257, 8.395, 9.099], [3.838, 4.085, 7.859], [10.264, 9.913, 16.038], [2.062, 6.771, 12.287], [0.274, 1.742, 6.092], [7.307, 2.255, 11.106], [4.155, 0.575, 12.95], [6.728, 1.001, 6.589], [0.624, 3.317, 6.336], [4.727, 0.579, 14.455], [7.907, 6.96, 9.785], [7.129, 10.338, 10.348], [6.477, 1.127, 8.217], [5.796, 0.181, 9.406], [9.254, 3.155, 12.852], [4.593, 0.464, 10.481], [5.699, 3.657, 12.741], [6.797, 8.0, 7.606], [0.872, 3.63, 9.499], [1.538, 8.068, 6.018], [9.853, 0.628, 8.286], [2.889, 5.972, 6.347], [6.051, 10.086, 6.165], [1.428, 8.241, 11.997], [1.275, 2.051, 9.71], [4.785, 4.361, 5.442], [3.445, 1.12, 15.271], [1.905, 4.758, 10.148], [4.664, 4.74, 13.403], [0.322, 0.743, 9.555], [9.567, 6.902, 5.798], [10.007, 3.799, 10.359], [4.085, 10.035, 11.737], [8.043, 6.321, 11.273], [9.976, 4.324, 5.766], [4.895, 9.647, 8.487], [7.15, 6.618, 8.399], [6.222, 2.207, 5.605], [5.097, 8.812, 12.016], [0.007, 6.699, 15.138], [7.487, 4.775, 5.333], [0.604, 3.731, 7.891], [3.409, 4.463, 6.325], [5.507, 8.925, 7.168], [6.265, 3.812, 5.891], [6.379, 3.581, 11.267], [0.778, 7.919, 10.552], [0.049, 7.833, 8.188], [0.097, 0.967, 14.047], [2.859, 7.511, 6.787], [9.456, 5.789, 11.873], [9.984, 9.557, 6.187], [2.575, 9.389, 11.762], [9.77, 0.587, 6.68], [8.852, 3.568, 20.653], [1.86, 8.82, 20.66], [7.103, 10.233, 21.138], [3.603, 1.174, 22.667], [7.548, 5.368, 18.987], [9.43, 9.694, 14.18], [1.271, 3.056, 18.463], [5.354, 2.32, 22.241], [3.161, 7.384, 18.408], [5.954, 1.621, 14.571], [3.608, 8.865, 22.618], [1.558, 0.634, 15.509], [1.771, 4.8, 17.408], [1.856, 6.098, 20.85], [7.106, 6.424, 22.662], [7.488, 7.469, 17.051], [7.104, 4.983, 21.137], [1.855, 3.57, 20.656], [7.562, 7.451, 12.296], [5.358, 3.566, 20.654], [3.604, 10.232, 21.142], [7.693, 8.743, 14.694], [8.854, 8.817, 20.656], [6.108, 7.99, 13.469], [0.106, 6.424, 22.665], [5.353, 0.846, 20.853], [7.105, 1.175, 22.663], [5.33, 6.2, 13.715], [8.469, 7.332, 18.683], [1.222, 2.021, 16.769], [8.854, 2.321, 22.238], [3.606, 3.615, 22.612], [0.358, 9.991, 18.931], [1.857, 7.569, 22.242], [1.855, 0.847, 20.852], [0.104, 1.175, 22.665], [3.607, 6.422, 22.663], [2.213, 9.592, 16.591], [8.251, 3.4, 16.555], [3.584, 0.062, 19.056], [0.105, 10.234, 21.141], [3.605, 4.983, 21.136], [8.435, 3.587, 18.499], [7.966, 9.523, 18.393], [5.0, 1.725, 18.655], [6.703, 9.242, 16.544], [3.303, 2.914, 18.433], [9.686, 0.747, 10.736], [3.978, 4.252, 14.805], [5.356, 7.57, 22.238], [1.855, 2.32, 22.24], [0.104, 8.866, 22.616], [2.213, 9.249, 18.445], [10.309, 7.007, 18.149], [7.994, 0.436, 16.178], [8.855, 0.844, 20.85], [9.414, 0.251, 17.709], [5.353, 8.818, 20.654], [6.806, 2.082, 16.25], [5.633, 0.518, 17.244], [5.356, 6.095, 20.848], [10.439, 4.594, 18.99], [7.102, 8.866, 22.613], [0.999, 4.377, 12.527], [7.105, 3.617, 22.614], [7.044, 2.144, 18.728], [0.102, 3.617, 22.612], [0.105, 4.985, 21.138], [8.856, 7.57, 22.241], [8.856, 6.096, 20.85], [9.906, 2.064, 18.547], [3.728, 4.322, 16.739], [1.16, 6.742, 15.212], [4.905, 8.261, 17.356], [8.424, 0.529, 12.825], [4.552, 6.055, 17.312], [2.315, 6.779, 15.317], [5.29, 9.546, 14.841], [0.592, 5.697, 18.062], [5.315, 3.187, 17.124], [4.228, 7.26, 17.678], [9.539, 1.746, 13.238]]}, "structure_after_r2SCAN": {"cell_angstrom": [10.5, 10.5, 28.0], "elements": "O O O O O O Si O Si Si Si O O O O O Si Si Si O O O O O O Si Si Si O O O Si O O O O Si O O O O Si O O O O Si Si O O Si Si O O Si O O O O O Si Si Si Si O O O Si O O O Si O O Hf O O Hf Hf Hf O O O Hf O O O O Hf O O O Hf O O Hf O O O O Hf O Hf O O Hf O O O O O O Hf Hf Hf O Hf Hf O O O Hf Hf O Hf O O O Hf O Hf O O O O O O O O Hf Hf O O Hf C O O O O O Be O C Be", "tags": "0100011001001011101011011001110111101000011011110111000011000001101010102222111211211221221221212221112212222111221111111222111212112121212222111111111111", "positions_angstrom": [[2.609, 7.785, 8.37], [7.238, 4.888, 11.116], [5.663, 5.964, 8.587], [4.306, 8.141, 6.422], [8.296, 1.01, 6.259], [0.444, 8.578, 13.068], [8.149, 0.753, 11.157], [8.242, 5.737, 7.582], [5.286, 4.387, 8.521], [10.034, 4.124, 11.948], [10.488, 8.053, 6.536], [6.395, 3.799, 7.512], [3.648, 4.603, 12.104], [2.153, 3.563, 5.802], [5.403, 3.595, 9.937], [1.35, 9.954, 9.312], [2.194, 5.091, 11.687], [8.825, 5.439, 6.096], [1.258, 8.349, 9.102], [3.838, 4.085, 7.859], [10.372, 9.466, 15.828], [2.172, 6.635, 12.223], [0.274, 1.742, 6.092], [7.395, 2.188, 11.014], [3.972, 0.327, 13.024], [6.728, 1.001, 6.589], [0.624, 3.317, 6.336], [4.73, 0.337, 14.458], [7.941, 6.92, 9.778], [7.173, 10.265, 10.288], [6.477, 1.127, 8.217], [5.821, 0.16, 9.397], [9.346, 3.006, 12.846], [4.668, 0.438, 10.542], [5.794, 3.497, 12.672], [6.797, 8.0, 7.606], [0.896, 3.564, 9.474], [1.538, 8.068, 6.018], [9.853, 0.628, 8.286], [2.889, 5.972, 6.347], [6.051, 10.086, 6.165], [1.502, 8.081, 11.932], [1.322, 1.992, 9.662], [4.785, 4.361, 5.442], [3.52, 0.903, 15.389], [1.935, 4.681, 10.105], [4.731, 4.562, 13.294], [0.347, 0.702, 9.535], [9.567, 6.902, 5.798], [10.046, 3.699, 10.358], [4.109, 9.915, 11.701], [8.113, 6.234, 11.238], [9.976, 4.324, 5.766], [4.895, 9.647, 8.487], [7.15, 6.618, 8.399], [6.222, 2.207, 5.605], [5.168, 8.729, 11.952], [-0.07, 6.164, 14.831], [7.487, 4.775, 5.333], [0.604, 3.731, 7.891], [3.409, 4.463, 6.325], [5.507, 8.925, 7.168], [6.265, 3.812, 5.891], [6.452, 3.496, 11.19], [0.784, 7.781, 10.524], [0.049, 7.833, 8.188], [0.118, 0.747, 14.007], [2.859, 7.511, 6.787], [9.501, 5.669, 11.869], [9.984, 9.557, 6.187], [2.637, 9.212, 11.62], [9.77, 0.587, 6.68], [8.911, 3.203, 20.47], [1.918, 8.454, 20.477], [7.162, 9.868, 20.955], [3.662, 0.808, 22.484], [7.602, 5.02, 18.834], [9.431, 9.477, 14.051], [1.322, 2.643, 18.316], [5.413, 1.955, 22.058], [3.217, 7.012, 18.272], [5.984, 1.348, 14.459], [3.667, 8.499, 22.435], [1.658, 0.179, 15.325], [1.764, 4.302, 17.142], [1.915, 5.732, 20.667], [7.164, 6.059, 22.479], [7.488, 7.091, 16.937], [7.163, 4.618, 20.954], [1.914, 3.204, 20.472], [7.657, 7.378, 12.264], [5.416, 3.201, 20.471], [3.663, 9.867, 20.958], [7.721, 8.494, 14.632], [8.913, 8.452, 20.473], [6.129, 7.822, 13.383], [0.165, 6.058, 22.481], [5.412, 0.481, 20.669], [7.164, 0.809, 22.48], [5.364, 6.029, 13.604], [8.566, 6.994, 18.495], [1.141, 1.252, 16.827], [8.912, 1.956, 22.055], [3.665, 3.25, 22.429], [0.439, 9.597, 18.76], [1.916, 7.203, 22.059], [1.914, 0.482, 20.669], [0.163, 0.81, 22.482], [3.665, 6.057, 22.48], [2.334, 9.121, 16.358], [8.359, 3.098, 16.392], [3.64, -0.299, 18.87], [0.164, 9.869, 20.958], [3.664, 4.618, 20.953], [8.505, 3.261, 18.336], [8.164, 9.178, 18.143], [5.062, 1.384, 18.482], [6.81, 8.919, 16.454], [3.34, 2.537, 18.256], [9.742, 0.686, 10.739], [4.056, 4.011, 14.668], [5.414, 7.204, 22.055], [1.914, 1.955, 22.057], [0.163, 8.5, 22.433], [2.291, 8.882, 18.234], [10.366, 6.589, 17.885], [8.146, 0.166, 16.004], [8.914, 0.479, 20.667], [9.635, -0.038, 17.466], [5.412, 8.452, 20.47], [6.922, 1.776, 16.109], [5.778, 0.176, 17.123], [5.414, 5.73, 20.665], [10.523, 4.231, 18.824], [7.161, 8.501, 22.43], [1.065, 4.27, 12.504], [7.164, 3.252, 22.431], [7.091, 1.867, 18.549], [0.161, 3.251, 22.428], [0.163, 4.619, 20.954], [8.914, 7.204, 22.058], [8.914, 5.731, 20.667], [9.939, 1.736, 18.472], [3.788, 3.953, 16.575], [1.074, 6.27, 14.983], [4.954, 7.901, 17.214], [8.432, 0.399, 12.764], [4.596, 5.685, 17.174], [2.22, 6.367, 15.167], [5.306, 9.302, 14.769], [0.625, 5.264, 17.805], [5.367, 2.83, 16.954], [4.286, 6.894, 17.535], [9.593, 1.574, 13.196]]}, "run_times": ["melt and quench of 2 cells with the learned potential PET-MAD, 64 runs (154 atoms): 2,190 to 4,213 s each on 4 vCPUs (AMD EPYC, Intel Xeon).", "r²SCAN relaxation, 121 runs (154 atoms): 111 to 4,008 s each on 16 vCPUs (AMD EPYC, Intel Xeon).", "HSE06 single point, 4 runs (154 atoms): 328 to 388 s each on 16 vCPUs (AMD EPYC)."]}